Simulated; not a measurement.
{"formula": "AuSn3Se2", "space_group": "I4/mmm", "property": "surface energy and work function", "of": {"face": "(1 0 1)", "termination": "half a plane of Sn, with Se at 0.69 Å, Sn at 1.37 Å and Au at 2.00 Å beneath it as cut"}, "method": {"name": "r²SCAN+rVV10 on a slab", "program": "dft", "known_error": "In our r²SCAN tests, work functions were 0.2 eV too low on average and up to 0.7 (37 faces of 16 crystals), and five elements' mean surface energies within 21% of measurement; compounds' are untested."}, "notes": ["The surface stress is rough: in our test on one face of a metal, it went from 0.8 to 1.9 N/m with the mesh and the thickness.", "The cut leaves half of one plane on each side, and a face that ends in a whole plane can have very different values.", "The cut breaks 13.5 Sn–Se (2.92 to 3.03 Å) and 5.4 Au–Sn (2.91 Å) bonds per nm², for the two new faces together.", "The slab is bare and stoichiometric. A learned potential (PET-OMat) chose its cut and starting positions, from which r²SCAN+rVV10 relaxed it. A reconstruction may have been missed, and no other thickness was tried.", "The values leave out spin–orbit coupling."], "values": {"surface_energy_J_per_m2": 0.49, "work_function_eV": 4.4, "tensile_surface_stress_averaged_over_directions_N_per_m": 0.3, "outer_atoms_move_out_from_slab_middle_A": {"Sn": -0.36}}, "structure": {"cell": {"a": 4.115, "c": 17.504}, "sites": [["Au", "2a", 0, 0, 0], ["Sn", "2b", 0, 0, 0.5], ["Sn", "4e", 0, 0, 0.1592], ["Se", "4e", 0, 0, 0.3268]], "relaxed_in": "r²SCAN+rVV10", "starting_structure": "a calculated one from the Alexandria database", "slab": {"atoms": 48, "thickness_A": 16.0, "surface_cell": {"a": 4.12, "b": 17.98, "gamma": 90.0}}}, "ground_state": {"method": "r²SCAN+rVV10", "program": "dft", "energy_above_hull_meV_per_atom": 44, "magnetic_order": "none"}, "run_times": {"this_property": ["The learned potential PET-OMat, first guess at the structure, which DFT may not use (6 atoms): 9 s on 4 vCPUs (Intel Xeon).", "The learned potential PET-OMat, screening and relaxations of candidate slabs, 3 runs (at most 112 atoms): from 41 s (1 face) to 2.9 min (13 faces) on 16 vCPUs (AMD EPYC), summing to 4.6 min.", "r²SCAN+rVV10 relaxation in a fixed cell, 2 runs (cell with vacuum): 17 s (12 atoms, 81 k-points, 5 steps) and 2.5 min (30 atoms, 28 k-points, 4 steps) on 4 vCPUs.", "r²SCAN+rVV10 relaxation in a fixed cell (48 atoms, 27 k-points, cell with vacuum, 7 steps): 4.2 min on 16 vCPUs (Intel Xeon).", "r²SCAN+rVV10 single point, 4 runs: from 32 s (12 atoms, 196 k-points, cell with vacuum) to 2.6 min (30 atoms, 60 k-points, cell with vacuum) on 4 vCPUs (Intel Xeon), summing to 6.0 min.", "r²SCAN+rVV10 single point, 2 runs: 22 s (12 atoms, 952 k-points) and 2.1 min (48 atoms, 56 k-points, cell with vacuum) on 16 vCPUs.", "Together these used 3.6 vCPU-hours.", "These runs were for 3 cuts of its faces together."]}}